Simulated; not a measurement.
{"formula": "Cu3Mg(OH)6Cl2", "space_group": "P-3m1", "property": "relaxed structure and ground state", "method": {"name": "vdW-DF2", "program": "VASP 6.6.1", "in_general": "The crystal is relaxed with density functional theory in VASP, a plane-wave PAW code, using vdW-DF2, a nonlocal van der Waals functional, with spin. DFT starts from a learned potential's guess (PET-MAD or PET-OMat) where that lies near the starting structure, and from the starting structure too where the guess goes far. A few collinear magnetic orders are tried wherever a moment survives, and the relaxation keeps the starting symmetry unless such an order lowers it. All this is at 0 K, for perfectly ordered crystals, without zero-point energy, spin–orbit coupling or a Hubbard U. VASP gives the energies, forces and stresses, and our own optimiser moves the atoms and the cell, with the stress corrected for the finite cutoff."}, "values": {"volume_Å3_per_atom": 11.8, "density_g_per_cm3": 3.03, "formation_energy_eV_per_atom": -1.172, "band_gap_eV": 0.55, "least_direct_gap_eV": 0.74, "magnetic_order": "ferrimagnetic", "net_spin_moment_μB_per_formula_unit": 1.0, "largest_atomic_spin_moment_μB": 0.6}, "structure": {"cell": {"a": 6.435, "c": 5.925}, "sites": [["Cu", "3e", 0.5, 0, 0], ["Mg", "1a", 0, 0, 0], ["O", "6i", 0.1743, 0.8257, 0.1544], ["H", "6i", 0.1973, 0.8027, 0.3144], ["Cl", "2d", "1/3", "2/3", 0.6194]], "relaxed_in": "vdW-DF2", "starting_structure": "a measured one from the Crystallography Open Database", "before_relaxation": {"space_group": "P-3m1", "cell": {"a": 6.273, "c": 5.747}, "sites": [["Cu", "3e", 0.5, 0, 0], ["Mg", "1a", 0, 0, 0], ["O", "6i", 0.1759, 0.8241, 0.1558], ["H", "6i", 0.203, 0.797, 0.283], ["Cl", "2d", "1/3", "2/3", 0.6364]]}}, "measured": ["Measured at 293 K: a = 6.273 Å and c = 5.747 Å (Malcherek and Schlüter, Acta Crystallographica B, 2007; COD 2102738). The relaxed volume is 8.5% larger. In the measured cell, the relaxed fractional coordinates put every atom but H within 0.10 Å of its measured place, and every H within 0.20 Å. A measured place of H is often rough, above all where it was found with X-rays, which hardly see H and put it too near the atom that it is bonded to."], "notes_on_the_results": {"notes": ["Relaxed Cu₃Mg(OH)₆Cl₂: space group P-3m1, 18 atoms in the primitive cell, 11.80 Å³ per atom, 3.03 g/cm³", "Neighbours: Cu has 4 O at 2.03 Å and 2 Cl at 2.92 Å [CuO₄Cl₂ octahedron, uneven bonds, angles 82 to 98°]. Mg has 6 O at 2.15 Å. O has 1 H at 0.98 Å, 2 Cu at 2.03 Å and 1 Mg at 2.15 Å. H has 1 O at 0.98 Å, and faces 1 Cl at 2.36 Å (O–H···Cl 155°). Cl has 3 H at 2.36 Å on other atoms and 3 Cu at 2.92 Å. The shortest Cu–Cu distance is 3.22 Å and Cu–Mg 3.22 Å.", "The strongest bonds, judged by their lengths, form layers, and the shortest contact between those is H–Cl at 2.36 Å. Between atoms other than H it is O–Cl at 3.28 Å.", "DFT ends in this structure both from the starting structure and from a learned potential's guess.", "Formation energy: −1.172 eV per atom, from fcc Cu (space group Fm-3m), hcp Mg (space group P6_3/mmc), O₂ molecules, H₂ molecules and Cl₂ molecules.", "Magnetism: undecided, since the lowest states are too close to rank with confidence. One has opposed spins and no net moment, and the results here are for another, which is ferrimagnetic, with a net moment of 1.00 μB per formula unit (μ₀M = 0.055 T). Spins are opposed in 2/3 of the Cu–Cu pairs at 3.22 Å. The moments within atomic spheres, whose radii are about 0.4 of each atom's shortest bond and so grow with it, are Cu 0.60 and −0.58; O 0.08 and 0.00 μB.", "No state is clearly lower than this one, of those found from eight collinear starts. On the structure relaxed from parallel spins, rougher runs with fewer k-points give the states these energies in meV per Cu, by the share of Cu–Cu pairs that are opposed: 2/3 at 3.21 Å, 1/3 at 5.57 Å and none at 5.93 Å, −3.5; 1/3 at 3.21 Å, 2/3 at 5.57 Å and none at 5.93 Å, −2.9; 2/3 at 3.21 Å, 1/3 at 5.57 Å and all at 5.93 Å, −2.4; this order (2/3 at 3.21 Å, 2/3 at 5.57 Å and none at 5.93 Å), −1.4; parallel, 0. With each relaxed and with the full k-points, this state lies 1.7 meV per Cu below parallel spins. The gap depends on the order: in vdW-DF2 and on the same k-points, the other state, with opposed spins and no net moment, has a gap that is 0.20 eV wider. The list leaves out further states, from +0.8 up.", "Band gap (vdW-DF2): 0.55 eV, from the top of the valence bands at Γ in the majority spin to the bottom of the conduction bands at M in the other. The least direct gap within one spin is 0.74 eV, at M."], "on_the_method": {"caveats": ["Its ground state is ferrimagnetic by opposed spins, unequal in size or number, on sites that are all alike in the starting structure."]}}, "run_times": {"this_calculation": ["VASP, vdW-DF2 single point, 12 runs: from 32 s (18 atoms, 48 k-points, light settings) to 3.5 min (36 atoms, 24 k-points, spin-polarised, light settings) on 32 vCPUs, summing to 22 min.", "The learned potential PET-OMat, finite-difference Hessian to precondition DFT's relaxation, 6 runs: from 11 s (18 atoms) to 15 s (36 atoms) on 4 vCPUs (AMD EPYC), summing to 71 s.", "VASP, vdW-DF2 relaxation, 6 runs (spin-polarised): from 4.9 min (18 atoms, 4×4×4 k-mesh, 5 steps) to 29 min (36 atoms, 72 k-points, 3 steps) on 32 vCPUs, summing to 61 min.", "VASP, vdW-DF2 single point with band energies (18 atoms, 144 k-points, bands at 196 k-points, spin-polarised): 10 min on 32 vCPUs (Intel Xeon).", "Together these used 49 vCPU-hours."]}}